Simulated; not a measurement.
{"title": "Ge in place of Si, by its depth in H-covered 3C-SiC(001)-2×1", "sort": "surface segregation", "process": "epitaxy on 3C-SiC from the vapour, or its doping, pretreatment or contamination", "equation": "Ge (deep) + Si (shallow) → Ge (shallow) + Si (deep)", "surface": "H-covered 3C-SiC(001)-2×1: rows of dimers, eight to a cell, on the face that ends in Si. Each dangling bond bears H.", "series": [{"series": "surface segregation, as the dopant changes (its sublattice: Si sites; crystal: 3C-SiC; face: (001)-2×1; cover: H)", "what_changes": "the dopant", "here": "Ge"}], "method": {"slab": "The slab has 14 atomic layers, and was built at the bulk's r²SCAN+rVV10 lattice constants. Its lowest two layers are held, as is the underside's ending of H on dimers. The top's reconstruction and cover were chosen, and weren't tested against others. The dopant was relaxed from the lattice's sites. No other form, such as an interstitial, was searched for. For this record DFT relaxed all but the 48 held atoms of the slab's 256 (GeSi₁₁₁C₁₁₂H₃₂), in a periodic cell of 12.31 by 12.31 Å at 90° (1.52 nm²) that is 30 Å high.", "dft": "Plane-wave PAW DFT in our DFT code, with a cutoff of 510 eV (around which the plane waves fade out), a 2×2 mesh of k-points shifted from Γ by 0.5 and 0.5 of a step, Gaussian smearing of 0.02 eV and a dipole correction. Structures were converged on r²SCAN+rVV10's own forces, to 0.03 eV/Å unless a doubt says otherwise, by our optimiser, in which a learned potential only chooses the next point. Each energy is then a single point with a search for lower electronic states, magnetic ones included. The values in HSE06-D3(BJ), rev-vdW-DF2, RPBE and ωB97M-V are such single points on r²SCAN+rVV10's structures, and not those methods' own minima or saddles. RPBE has no dispersion term, so can put a state that dispersion binds, as it does a large adsorbed molecule, far too high.", "search": "Each slab was relaxed by DFT from the built lattice, with no search for rebuilt forms, so a lower form may exist."}, "known_errors": ["This sort of step missed our check against measurements. Against 6 measured segregation enthalpies on Si(001) and Ge(001), r²SCAN+rVV10 was off by 0.29 eV on average (53% of their mean size), and too low in 4. On the same structures the error was 0.30 eV (53%) in HSE06-D3(BJ), 0.26 eV (47%) in rev-vdW-DF2, 0.28 eV (51%) in RPBE. Of 9 differences over 0.3 eV between those cases, r²SCAN+rVV10 had the right sign in 8, and was off by 0.39 eV (72%) on average. The references are all one laboratory's, from growth that may not have reached equilibrium, and no compound was checked.", "On our structures, mostly of non-metals, VASP's single points repeated 133 of r²SCAN+rVV10's barriers to 0.008 eV on average (1% of their mean size), and 159 reaction energies to 0.012 eV (1%). A finer k-mesh moved such values by under 0.01 eV on average (under 1%), and by 0.17 eV at most.", "Segregation energies can depend more on the k-mesh than that average, where the dopant gives a carrier. A dopant can also give its carrier to the surface's own states, and its energy then needn't have levelled off by the deep reference's layer.", "Energies are electronic ones, extrapolated to no smearing, with no zero-point, thermal or entropy terms and no spin–orbit coupling. They hold for this slab and coverage, and the slab's size wasn't varied for this case."], "values": [{"quantity": "segregation energy to the top atomic layer", "definition": "The neutral slab's energy with the Ge atom there, less that with it in the ninth atomic layer, so it's negative where the shallower site is favoured. There is one Ge atom to 152 Å² of the face, so neither state is the dilute bulk's. In a covered site the Ge atom starts bonded to that site's H.", "eV": {"r²SCAN+rVV10": -0.63, "HSE06-D3(BJ)": -0.63, "rev-vdW-DF2": -0.62, "RPBE": -0.6, "ωB97M-V": -0.67}, "agreement": "The slab's 4 methods with dispersion agree on the sign, and span 0.05 eV, or 8% of r²SCAN+rVV10's value. RPBE, without dispersion, has the same sign as r²SCAN+rVV10."}, {"quantity": "segregation energy to the third atomic layer (between the dimer rows)", "definition": "As for the value before, at this site.", "eV": {"r²SCAN+rVV10": -0.02, "HSE06-D3(BJ)": -0.03, "rev-vdW-DF2": -0.02, "RPBE": -0.01, "ωB97M-V": -0.03}, "agreement": "The slab's 4 methods with dispersion agree on the sign, and span 0.01 eV."}, {"quantity": "segregation energy to the third atomic layer (under a dimer row)", "definition": "As for the value before, at this site.", "eV": {"r²SCAN+rVV10": 0.01, "HSE06-D3(BJ)": 0.03, "rev-vdW-DF2": 0.01, "RPBE": 0.01, "ωB97M-V": 0.02}, "agreement": "The slab's 4 methods with dispersion agree on the sign, and span 0.02 eV."}], "states": {"about": "All of these are r²SCAN+rVV10's, unless a key names another method. An atom's number is its place in the cell, and a bonded neighbour is any atom within about 1.3 times the sum of the covalent radii, which at a saddle can be a mere contact. Bader's charges are left out where their basins were doubtful, and on a slab with covalent bonds between like atoms, where their signs can mislead. Löwdin's are on another scale, and are too positive by the electrons that their orbitals miss, as their mean shows. A slab's gap and edges are those of the whole thin slab at its k-points, surface states and underside included, so they aren't the material's own. Those points omit Γ, so they can overstate even the slab's gap, and serve only to compare states. The dipole is the whole cell's, and is positive where its positive end is on top.", "each": [{"state": "Ge in the top atomic layer", "formula": "GeSi₁₁₁C₁₁₂H₃₂", "forms_relaxed_by_dft": 1, "bonded_neighbours_Å": {"Ge11": "H255 1.53, C27 1.98, C23 1.98, Si12 2.41, Si43 2.98, Si39 2.98"}, "loewdin_charges_e": {"Ge11": 0.46, "mean of all atoms": 0.04}, "gap_eV": {"r²SCAN+rVV10": 1.82, "HSE06-D3(BJ)": 2.43}, "band_edges_from_the_vacuum_eV": {"r²SCAN+rVV10": {"highest_filled": -5.15, "lowest_empty": -3.33}, "HSE06-D3(BJ)": {"highest_filled": -5.53, "lowest_empty": -3.1}}, "dipole_e_Å": -1.02, "positions_Å": "Ge11 6.52 6.16 21.06; Si12 8.93 6.16 20.96; C23 6.17 4.58 19.91; C27 6.17 7.73 19.91; Si39 7.69 4.61 18.79; Si43 7.69 7.70 18.79; H255 5.72 6.16 22.35"}, {"state": "Ge in the third atomic layer (between the dimer rows)", "formula": "GeSi₁₁₁C₁₁₂H₃₂", "forms_relaxed_by_dft": 1, "bonded_neighbours_Å": {"Ge38": "C23 1.94, C22 1.94, C58 1.97, C54 1.97"}, "loewdin_charges_e": {"Ge38": 0.89, "mean of all atoms": 0.04}, "gap_eV": {"r²SCAN+rVV10": 1.82, "HSE06-D3(BJ)": 2.42}, "band_edges_from_the_vacuum_eV": {"r²SCAN+rVV10": {"highest_filled": -5.16, "lowest_empty": -3.34}, "HSE06-D3(BJ)": {"highest_filled": -5.54, "lowest_empty": -3.12}}, "dipole_e_Å": -1.02, "positions_Å": "C22 3.00 4.62 19.98; C23 6.23 4.62 19.98; Ge38 4.62 4.62 18.90; C54 4.62 3.03 17.74; C58 4.62 6.21 17.74"}, {"state": "Ge in the third atomic layer (under a dimer row)", "formula": "GeSi₁₁₁C₁₁₂H₃₂", "forms_relaxed_by_dft": 1, "bonded_neighbours_Å": {"Ge39": "C55 1.94, C59 1.94, C24 1.98, C23 1.98, Si12 2.94, Si8 2.94, Si7 2.95, Si11 2.95"}, "loewdin_charges_e": {"Ge39": 0.88, "mean of all atoms": 0.04}, "gap_eV": {"r²SCAN+rVV10": 1.82, "HSE06-D3(BJ)": 2.42}, "band_edges_from_the_vacuum_eV": {"r²SCAN+rVV10": {"highest_filled": -5.19, "lowest_empty": -3.36}, "HSE06-D3(BJ)": {"highest_filled": -5.56, "lowest_empty": -3.14}}, "dipole_e_Å": -1.04, "positions_Å": "Si7 6.50 3.06 20.99; Si8 8.89 3.06 20.99; Si11 6.50 6.17 20.99; Si12 8.89 6.17 20.99; C23 6.12 4.62 20.00; C24 9.27 4.62 20.00; Ge39 7.69 4.62 18.80; C55 7.69 3.02 17.68; C59 7.69 6.21 17.68"}, {"state": "Ge in the ninth atomic layer", "formula": "GeSi₁₁₁C₁₁₂H₃₂", "forms_relaxed_by_dft": 1, "bonded_neighbours_Å": {"Ge139": "C122 1.95, C151 1.95, C155 1.95, C123 1.96"}, "loewdin_charges_e": {"Ge139": 0.89, "mean of all atoms": 0.04}, "gap_eV": {"r²SCAN+rVV10": 1.83, "HSE06-D3(BJ)": 2.43}, "band_edges_from_the_vacuum_eV": {"r²SCAN+rVV10": {"highest_filled": -5.18, "lowest_empty": -3.35}, "HSE06-D3(BJ)": {"highest_filled": -5.55, "lowest_empty": -3.13}}, "dipole_e_Å": -1.04, "positions_Å": "C122 4.56 6.16 13.45; C123 7.75 6.16 13.42; Ge139 6.13 6.16 12.31; C151 6.13 4.56 11.18; C155 6.13 7.75 11.18"}]}, "run_times": ["r²SCAN+rVV10 relaxation in our DFT code, with the learned potential PET-MAD choosing the steps, 4 runs (256 atoms): 119 to 239 s each on 16 vCPUs (AMD EPYC, Intel Xeon).", "r²SCAN+rVV10 single point in our DFT code, with a search for lower electronic states, 4 runs (256 atoms): 300 to 727 s each on 16 vCPUs (AMD EPYC, Intel Xeon).", "rev-vdW-DF2 single point in our DFT code, with a search for lower electronic states, 4 runs (256 atoms): 117 to 471 s each on 16 vCPUs (AMD EPYC, Intel Xeon).", "RPBE single point in our DFT code, with a search for lower electronic states, 4 runs (256 atoms): 300 to 738 s each on 16 vCPUs (Intel Xeon).", "a run of our DFT code that needed more memory, 8 runs (256 atoms): 397 to 3,142 s each on 16 vCPUs (AMD EPYC, Intel Xeon).", "HSE06-D3(BJ) single point in our DFT code, with a search for lower electronic states, 2 runs (256 atoms): 30 s each on one H100.", "ωB97M-V single point in our DFT code, with a search for lower electronic states, 3 runs (256 atoms): 136 to 138 s each on one H100.", "HSE06-D3(BJ) single point in our DFT code, with a search for lower electronic states, 2 runs (256 atoms): 623 to 680 s each on 32 vCPUs (AMD EPYC).", "ωB97M-V single point in our DFT code, with a search for lower electronic states (256 atoms): 9,280 s on 32 vCPUs (Intel Xeon)."]}